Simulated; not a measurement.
{"formula": "CsLiFe2I8", "space_group": "P-3", "property": "magnetic ordering temperature, exchange couplings and magnons", "method": {"name": "r²SCAN+U+rVV10 (U = 2.5 eV on Fe) fit to collinear orders' energies, with a classical Monte Carlo", "program": "The DFT code and UppASD 6.0.2", "known_error": "On oxides and fluorides with a U it was mostly too low, and came within a quarter of the measured ordering temperature for 7 of 9 in our first test but only 1 of 11 in a second, where it gave 0.1 to 2 times the measured one, and it was far too high for a ferromagnetic iodide."}, "notes": ["These values belong to the calculated collinear order, which may well not be the real one, and another order would have others.", "The couplings are from the energies of collinear orders, with the relaxed crystal held. 10 runs were made, in cells of up to 24 atoms. The k-meshes have 12 to 24 points.", "The Curie–Weiss temperature is much rougher than an ordering temperature, and can have the wrong sign where couplings compete.", "A coupling's neighbours are the number of such pairs that an atom of its first site has, on average.", "With the same couplings, quantum spins S would have mean-field and Curie–Weiss temperatures (S + 1)/S times as large as these classical ones.", "With a U the couplings and magnons may still be too strong. Classical spins order too low, which can hide that in the temperature.", "The values leave out spin–orbit coupling.", "The remaining notes are on the crystal's structure and ground state.", "In our tests on five chlorides and bromides, the gap in r²SCAN with a U was up to 1.5 eV too narrow.", "With spin–orbit coupling a gap in r²SCAN+U+rVV10 is usually too narrow, so it needn't be nearer the real one than the gap without.", "r²SCAN+U+rVV10 can choose the wrong magnetic order, or give one to a crystal that really has none."], "caution": "Some of these results are doubtful; see the notes after them.", "values": {"neel_temperature_K": null, "mean_field_temperature_K": 30, "curie_weiss_temperature_K": -91, "model_keeps_the_order": null, "magnon_bandwidth_meV": null, "mean_spins_with_what_they_induce_μB": {"Fe": 5.0}, "chief_couplings": [{"pair": "Fe–Fe", "distance_Å": 6.57, "neighbours": 3, "spins": "67% opposed", "J_meV": -1.52}, {"pair": "Fe–Fe", "distance_Å": 6.66, "neighbours": 3, "spins": "67% opposed", "J_meV": -2.16}, {"pair": "Fe–Fe", "distance_Å": 7.23, "neighbours": 6, "spins": "67% opposed", "J_meV": -2.08}]}, "structure": {"cell": {"a": 7.228, "c": 10.267}, "sites": [["Cs", "1a", 0, 0, 0], ["Li", "1b", 0, 0, 0.5], ["Fe", "2d", "1/3", "2/3", 0.2529], ["I", "2d", "1/3", "2/3", 0.0043], ["I", "6g", -0.0048, 0.3288, 0.3286]], "relaxed_in": "r²SCAN+U+rVV10 (U = 2.5 eV on Fe)", "starting_structure": "a calculated one from the Alexandria database"}, "ground_state": {"method": "r²SCAN+U+rVV10", "program": "dft", "energy_above_hull_meV_per_atom": 42, "magnetic_order": "antiferromagnetic"}, "notes_on_the_results": {"notes": ["They are fitted to E = −Σ J e·e over pairs of unit vectors, so a positive J favours parallel spins. There are 3 couplings, out to 7.2 Å, which take in those of longer bonds. The fit misses the energies by 0.77 meV per spin, where those energies span 16 meV per spin. So large a misfit could hide weak couplings that matter, so the results are rough.", "All of one atom's couplings add up to: Fe +7.84 meV. In such a sum each counts as positive where it favours this order. In the model, parallel spins lie 16 meV per spin above this order, with the structure held.", "Cooled in UppASD, the model ends in a spiral or canted state, 0.01 meV per spin below this order. That gain is 0.3% of the cooled state's energy. In that state the Fe–Fe pairs at 7.23 Å that are parallel in this order have a mean cosine of −0.77, and the Fe–Fe pairs at 7.23 Å that are opposed in this order have a mean cosine of −0.17. The gain is under twice what the fit misses its own energies by, so it doesn't show which state is really lower.", "In a classical Monte Carlo (UppASD) the cooled state orders at 9.5 K, against 30 K in mean field. Since that state isn't the collinear order that was calculated, only the mean-field figure, which is nearly the same for both, is given as a value. Many other orders have almost the same energy, and the order in which the simulated sample began may only be frozen in, so the Monte Carlo's figure is an upper bound.", "The remaining notes are on the crystal's structure and ground state.", "The ground state's band edges weren't searched for again with spin–orbit coupling, so its gap with that may be too wide."]}, "run_times": {"this_property": ["r²SCAN+U+rVV10 single point, 8 runs (24 atoms, 12 k-points, spin-polarised): 9 to 34 s each on 16 vCPUs (Intel Xeon), summing to 2.9 min.", "r²SCAN+U+rVV10 single point, 2 runs (12 atoms, 24 k-points, spin-polarised): 28 to 34 s each on 4 vCPUs (Intel Xeon).", "UppASD, classical Heisenberg Monte Carlo temperature scan with the model's ground state and spin waves (4 spins and 24 couplings per cell, supercells of some thousands of spins): 67 s on 16 vCPUs (Intel Xeon).", "Together these used 69 vCPU-minutes."]}}